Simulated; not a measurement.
{"formula": "Ba2MgIr4Ge4", "space_group": "Cmcm", "property": "Mössbauer parameters", "of": {"nucleus": "193Ir"}, "method": {"name": "r²SCAN", "program": "dft", "known_error": "These runs use's own PAW data, which differ from the ground state's."}, "notes": ["Spin–orbit coupling is left out, which can move the gradients at and beside Ir. In our tests it moved some heavy elements' by next to nothing, and Bi's in Bi₂Se₃ by over half."], "structure": {"cell": {"a": 11.129, "b": 7.135, "c": 11.596}, "sites": [["Ba", "8e", 0.2048, 0, 0], ["Mg", "4c", 0, 0.0183, 0.25], ["Ir", "8f", 0, 0.3223, 0.6299], ["Ir", "8g", 0.1274, 0.3676, 0.25], ["Ge", "8f", 0, 0.3345, 0.0772], ["Ge", "8g", 0.1854, 0.7063, 0.25]], "relaxed_in": "r²SCAN", "starting_structure": "a calculated one from the Materials Project"}, "values": {"sites": {"Ir1": {"isomer_shift_mm_per_s": -0.23, "quadrupole_splitting_mm_per_s": -1.58, "Vzz_1e21_V_per_m2": -9.66, "asymmetry": 0.62, "Vzz_axis": "at 15° to its shortest bond (to Ge)"}, "Ir2": {"isomer_shift_mm_per_s": -0.26, "quadrupole_splitting_mm_per_s": -1.95, "Vzz_1e21_V_per_m2": -12.6, "asymmetry": 0.04, "Vzz_axis": "towards a neighbouring Ge"}}, "mean_isomer_shift_mm_per_s": -0.25}, "ground_state": {"method": "r²SCAN", "program": "dft", "energy_above_hull_meV_per_atom": 0, "magnetic_order": "none"}, "notes_on_the_results": {"notes": ["The parameters are for atoms at rest. Velocities are for the γ ray of 73 keV. The splitting has the sign of eQVzz, for the ground level's tabulated quadrupole moment Q of +751 mb (Stone, IAEA, INDC(NDS)-0833, 2021). A site's number counts its element's sites in the structure's order.", "By Löwdin's projections in the DFT code, Ir1's d orbitals hold 8.15 electrons, and dxy + dx²−y² − (dxz + dyz)/2 − dz² is +0.06, with z along the axis of Vzz; Ir2's d orbitals hold 8.14 electrons, and dxy + dx²−y² − (dxz + dyz)/2 − dz² is 0.00, with z along the axis of Vzz. These counts move charge from anions to cations, so they compare only between sites with like neighbours, and to about 0.03 electron. A positive imbalance makes Vzz more positive, but uneven p orbitals, which aren't counted, often outweigh it.", "The isomer shift is against Ir metal, from the density at the nucleus by a straight line that is fitted to the measured shifts of 7 sites. So few sites make the known error itself unsure, and five of them are complex ions, which we calculated in salts of our own choice."]}, "run_times": {"this_property": ["r²SCAN single point with electric field gradients (22 atoms, 500 k-points): 2.0 min on 16 vCPUs (Intel Xeon).", "r²SCAN single point with electric field gradients on a coarser k-mesh as a check (22 atoms, 180 k-points): 36 s on 4 vCPUs (AMD EPYC).", "r²SCAN single point (22 atoms, 180 k-points): 41 s on 16 vCPUs (AMD EPYC).", "Together these used 45 vCPU-minutes."]}}